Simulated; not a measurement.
{"property": "hyperfine couplings of a paramagnetic defect, as ESR and ENDOR would see them", "host": "zircon, ZrSiO₄", "formula": "ZrSiO4", "defect": "N on a site of O next to N on a site of O", "symbol": "N_O–N_O", "charge": -1, "spin_S": "1/2", "method": "Every coupling is calculated by DFT, and not measured, in the plane-wave PAW program VASP 6.6.1 (a patched build), with the tensors as in Szász, Hornos, Marsman and Gali (Phys. Rev. B 88, 075202). Each is under its method's name: the screened hybrid HSE06; DD-PBE0, an unscreened hybrid with a share of 1/ε∞ = 0.257 of exact exchange (with ε∞ from r²SCAN in our DFT code); the meta-GGA r²SCAN; or the GGA PBEsol. With less exact exchange a trapped carrier tends to spread further. The cell has 180 sites, on r²SCAN's lattice from our DFT code, with the Γ point alone, a cutoff of 400 eV and the PAW files N, O, Si_GW and Zr_sv_GW. The starting structure and the spin came from an earlier search over sites, shapes and spins, in r²SCAN and HSE06 in our DFT code. HSE06 relaxed it at that spin, aiming at forces under 0.05 eV/Å. Each method was then made self-consistent at that one structure and spin, from HSE06's orbitals. The contact term includes VASP's perturbative term for the core's polarisation at N and O, which VASP finds with a GGA's potential in every method. It leaves out the frozen core's polarisation at Si and Zr. The calculation is scalar-relativistic, with no spin–orbit coupling, and so has no g shift and no orbital term. It has no vibrations either. Nuclear spins, moments and abundances are from EasySpin's table, after Stone (IAEA INDC(NDS)-0658 and 0650).", "lab_check": "For nuclei other than transition-metal guests' own, the method passed its check against 73 measured couplings of 45 centres: HSE06's median error in a coupling's size was 7%, with 65 within 30%. DD-PBE0's was 7%, r²SCAN's 10% and PBEsol's 19%. HSE06's median error in 16 measured quadrupole couplings' sizes was 8%, and 58 of 71 centres had the point group of their source's model. Signs weren't checked, and many of the measured values were read from abstracts or from others' tables. Another 8 measured centres have no finished calculation.", "known_error": "In tests in HSE06 on a few centres, the largest coupling of the atom with the most spin changed by up to 7% in a cell twice as large (5 centres, in SiC, AlN, Si₃N₄ and HfO₂), by up to 3% with a higher cutoff and finer grids (9 centres), and by under 1% when relaxed further (10). In the first two of those tests, weaker couplings changed by up to 11% and 6%. All of those were at the Γ point. For five more centres in smaller cells of InGaZnO₄, In₂O₃ and ZnO, three of them at a mean-value point, the higher cutoff and finer grids changed none by over 4%. In narrower gaps the spin reaches further, and the errors are larger: for Se⁺ in Si, in PBEsol, 512 sites on a mesh changed the nearest Si's coupling by about 20%, and a weaker one by over a factor of two. Each PAW file was tested on a few small radicals or free ions, against all-electron X2C in PySCF in the same functional, with the coupling's operator by our own code. Each isotope below has VASP's error in a for the worst test with s-like spin, and for the worst with pure p or d spin, whose a comes from polarisation alone, where there was such a test. Those errors are percentages of the all-electron HSE06 value, and a positive one lies on the side away from zero. With p or d spin, much of r²SCAN's and PBEsol's difference from HSE06 in a is this error in the core's treatment, so b and the atoms' spins compare the functionals more fairly. The field gradients weren't tested in that way. Quadrupole couplings of B, Zn, Ga, Ge and In may be somewhat off. Searching 61 defects again, with three times the random moves, found a lower state at 7 of their 183 stable charges (4%).", "definitions": "Couplings are for H = S·A·I, with the state's whole spin S, and include the sign of the isotope's magnetic moment. The isotropic part a is the contact term. The axial part b is half of the dipolar principal value of largest size, so an axial tensor has a + 2b along its axis and a − b across it. At g = 2, 28.0 MHz splits a line by 1 mT. Vzz is the electric field gradient's principal value of largest size, and η is |Vxx − Vyy|/|Vzz|. In the methods other than HSE06, b and Vzz are from the principal values whose axes lie nearest to HSE06's. An atom's spin is the net spin, in electrons, of all the space that is nearer to it than to any other atom, so a vacancy's is shared among its neighbours. The parts by angular momentum are those within its PAW sphere, which misses much of a diffuse orbital and can take in some of a neighbour's. Places are in Å from the defect's middle. They and the axes are in the Cartesian frame of the primitive cell below. A small v is a vacancy.", "notes": ["In the search this charge was never the lowest, at any Fermi level in the gap, so it would be seen only out of equilibrium, as after light or irradiation.", "A small a of Zr is rough, and wasn't used in finding the point group. The couplings were calculated with VASP's fine grid doubled. "], "structure_in_HSE06": {"in_words": "One N lies on a 3-fold site of O, with 1 Si at 1.66 Å and 2 Zr at 2.04 to 2.19 Å. One N lies on a 3-fold site of O, with 1 Si at 1.71 Å and 2 Zr at 2.16 to 2.26 Å. Those two atoms are 2.76 Å apart.", "atoms_as_element_x_y_z_spin": ["N -0.59 1.01 -0.74 0.13", "N 0.59 -1.01 0.74 0.78", "Si -0.62 2.25 0.36 0.00", "Si -0.70 -1.03 1.86 0.01", "Zr -0.62 -0.99 -1.17 -0.02", "Zr 2.71 -1.03 0.31 0.00", "Zr -0.61 2.20 -2.58 0.01", "O -0.63 3.52 -0.69 0.00", "O -1.93 -1.08 0.81 0.01", "O 1.51 -1.07 -1.61 0.00", "O -0.62 0.16 -3.14 0.00", "O -0.65 -2.25 2.93 0.01", "O -0.69 0.19 2.94 0.01", "O 0.59 2.31 1.47 0.00", "O -1.84 2.30 1.46 0.00", "O -0.63 -3.15 -0.73 0.01", "O 2.72 0.19 2.26 0.00", "O 2.70 -2.26 2.25 0.01", "O 1.51 2.30 -2.25 0.00", "O -2.74 2.28 -2.24 0.00"]}, "spin_on_all_atoms_by_element": {"HSE06": {"N": 0.91, "O": 0.09, "Si": 0.01, "Zr": -0.01}, "DD-PBE0": {"N": 0.91, "O": 0.08, "Si": 0.01, "Zr": -0.01}, "r²SCAN": {"N": 0.9, "O": 0.1, "Si": 0.01, "Zr": -0.01}, "PBEsol": {"N": 0.84, "O": 0.14, "Si": 0.02, "Zr": 0.01}}, "isotopes": {"¹⁴N": {"I": "1", "γ/2π_MHz/T": 3.078, "Q_barn": 0.02044, "natural_abundance_percent": 99.632, "tests_on_radicals": {"with s-like spin": {"all_electron_a_in_HSE06_MHz": 127, "VASP's_error_percent": {"HSE06": 2, "r²SCAN": 13, "PBEsol": 5}}, "with pure p spin": {"all_electron_a_in_HSE06_MHz": 26.2, "VASP's_error_percent": {"HSE06": 6, "r²SCAN": 67, "PBEsol": 22}}, "VASP's_error_in_b_in_HSE06_percent": 3}}, "²⁹Si": {"I": "1/2", "γ/2π_MHz/T": -8.465, "natural_abundance_percent": 4.6832, "tests_on_radicals": {"with s-like spin": {"all_electron_a_in_HSE06_MHz": -416, "VASP's_error_percent": {"HSE06": 1, "r²SCAN": -5, "PBEsol": 2}}, "with pure p spin": {"all_electron_a_in_HSE06_MHz": -145, "VASP's_error_percent": {"HSE06": 3, "r²SCAN": -15, "PBEsol": 8}}, "VASP's_error_in_b_in_HSE06_percent": -1}}, "⁹¹Zr": {"I": "5/2", "γ/2π_MHz/T": -3.975, "Q_barn": -0.176, "natural_abundance_percent": 11.22, "tests_on_radicals": {"with pure d spin": {"all_electron_a_in_HSE06_MHz": 241, "VASP's_error_percent": {"HSE06": 16, "r²SCAN": 58}}, "with s-like spin": {"all_electron_a_in_HSE06_MHz": -255, "VASP's_error_percent": {"HSE06": -12, "r²SCAN": -9, "PBEsol": -10}}, "VASP's_error_in_b_in_HSE06_percent": 0}}, "¹⁷O": {"I": "5/2", "γ/2π_MHz/T": -5.774, "Q_barn": -0.0256, "natural_abundance_percent": 0.038, "tests_on_radicals": {"with s-like spin": {"all_electron_a_in_HSE06_MHz": -275, "VASP's_error_percent": {"HSE06": 3, "r²SCAN": 15, "PBEsol": 6}}, "with pure p spin": {"all_electron_a_in_HSE06_MHz": -58.8, "VASP's_error_percent": {"HSE06": 5, "r²SCAN": 69, "PBEsol": 19}}, "VASP's_error_in_b_in_HSE06_percent": 2}}}, "about_the_shells": "No symmetry was imposed on the runs. The approximate point group has those of the crystal's operations that keep the nearby atoms within 0.07 Å (0.2 Å in a flexible network, if its bonds match), and the main spins and their couplings within 15%, in HSE06 or on a mesh if one was run. Spins and tensors are averaged over it, since the supercell and its k-point often have less symmetry than the defect. Where they split like nuclei by more than that, the group found is too low. A shell is the nuclei of one element that lie about as far from the defect's middle and whose principal values match within about 5% of the largest, by symmetry or by chance. Its values are their mean, and its place, neighbours and axis are those of one of them. Only the defect's own atoms, those with the most spin and the most strongly coupled are given, and none that lies nearly as close to the defect's image in the next cell. The values are for one frozen structure, whose spin can be gathered on fewer atoms than ESR finds. A real centre that hops or tunnels between like distortions shows their average, and one on another of the host's sites may differ.", "approximate_point_group": "C1", "shells": [{"nucleus": "¹⁴N", "count": 1, "role": "the defect's own and the one with the most spin in HSE06", "place_Å": "0.59 -1.01 0.74", "neighbours": "1 Si at 1.71 Å and 2 Zr at 2.16 to 2.26 Å", "spin_on_each_atom": {"HSE06": 0.783, "DD-PBE0": 0.788, "r²SCAN": 0.741, "PBEsol": 0.633}, "spin_in_its_sphere_in_HSE06": {"s": 0.017, "p": 0.493}, "isotropic_a_MHz": {"HSE06": 22.1, "DD-PBE0": 22.1, "r²SCAN": 43.2, "PBEsol": 14.8}, "core's_part_of_a_in_HSE06_MHz": -35.5, "axial_b_MHz": {"HSE06": 35.4, "DD-PBE0": 35.7, "r²SCAN": 34.2, "PBEsol": 28.4}, "principal_values_in_HSE06_MHz": [93.0, -14.0, -12.6], "axis_of_b_in_HSE06": "-0.06 0.99 -0.09", "quadrupole_coupling_eQVzz/h_MHz": {"HSE06": 5.46, "DD-PBE0": 5.51, "r²SCAN": 5.19, "PBEsol": 4.45}, "η_in_HSE06": 0.27}, {"nucleus": "¹⁴N", "count": 1, "role": "the defect's own", "place_Å": "-0.59 1.01 -0.74", "from_the_nearest_atom_with_the_most_spin_Å": 2.76, "neighbours": "1 Si at 1.66 Å and 2 Zr at 2.04 to 2.19 Å", "spin_on_each_atom": {"HSE06": 0.128, "DD-PBE0": 0.124, "r²SCAN": 0.155, "PBEsol": 0.208}, "spin_in_its_sphere_in_HSE06": {"s": 0.005, "p": 0.091}, "isotropic_a_MHz": {"HSE06": 10.6, "DD-PBE0": 10.5, "r²SCAN": 14.3, "PBEsol": 9.69}, "core's_part_of_a_in_HSE06_MHz": -6.57, "axial_b_MHz": {"HSE06": 6.65, "DD-PBE0": 6.46, "r²SCAN": 7.94, "PBEsol": 9.85}, "principal_values_in_HSE06_MHz": [23.9, 4.16, 3.73], "axis_of_b_in_HSE06": "0.66 -0.52 0.54", "quadrupole_coupling_eQVzz/h_MHz": {"HSE06": 1.03, "DD-PBE0": 0.99, "r²SCAN": 1.24, "PBEsol": 1.66}, "η_in_HSE06": 0.55}, {"nucleus": "²⁹Si", "count": 1, "place_Å": "-0.70 -1.03 1.86", "from_the_nearest_atom_with_the_most_spin_Å": 1.71, "neighbours": "3 O at 1.62 to 1.63 Å and 1 N at 1.71 Å", "spin_on_each_atom": {"HSE06": 0.013, "DD-PBE0": 0.014, "r²SCAN": 0.01, "PBEsol": 0.013}, "spin_in_its_sphere_in_HSE06": {"s": -0.003, "p": -0.003, "d": 0.009}, "isotropic_a_MHz": {"HSE06": 31.3, "DD-PBE0": 31.5, "r²SCAN": 31.4, "PBEsol": 24.5}, "axial_b_MHz": {"HSE06": 1.07, "DD-PBE0": 1.07, "r²SCAN": 0.94, "PBEsol": 1.02}, "principal_values_in_HSE06_MHz": [33.5, 31.0, 29.5], "axis_of_b_in_HSE06": "0.87 0.14 0.48"}, {"nucleus": "⁹¹Zr", "count": 1, "place_Å": "2.71 -1.03 0.31", "from_the_nearest_atom_with_the_most_spin_Å": 2.16, "neighbours": "7 O at 2.13 to 2.30 Å and 1 N at 2.16 Å", "spin_on_each_atom": {"HSE06": 0.001, "DD-PBE0": 0.001, "r²SCAN": -0.001, "PBEsol": 0.005}, "spin_in_its_sphere_in_HSE06": {"s": -0.002, "d": -0.002}, "isotropic_a_MHz": {"HSE06": 14.4, "DD-PBE0": 14.4, "r²SCAN": 13.6, "PBEsol": 10.6}, "axial_b_MHz": {"HSE06": -1.13, "DD-PBE0": -1.14, "r²SCAN": -1.04, "PBEsol": -0.98}, "principal_values_in_HSE06_MHz": [16.1, 15.0, 12.2], "axis_of_b_in_HSE06": "0.14 0.99 -0.09", "quadrupole_coupling_eQVzz/h_MHz": {"HSE06": -28.7, "DD-PBE0": -28.7, "r²SCAN": -29.3, "PBEsol": -30.4}, "η_in_HSE06": 0.93}, {"nucleus": "⁹¹Zr", "count": 1, "place_Å": "-0.61 2.20 -2.58", "from_the_nearest_atom_with_the_most_spin_Å": 4.77, "neighbours": "7 O at 2.12 to 2.35 Å and 1 N at 2.19 Å", "spin_on_each_atom": {"HSE06": 0.01, "DD-PBE0": 0.01, "r²SCAN": 0.012, "PBEsol": 0.015}, "spin_in_its_sphere_in_HSE06": {"s": 0.002, "p": 0.001, "d": 0.006}, "isotropic_a_MHz": {"HSE06": -10.8, "DD-PBE0": -10.6, "r²SCAN": -11.7, "PBEsol": -12.5}, "axial_b_MHz": {"HSE06": -2.03, "DD-PBE0": -1.98, "r²SCAN": -2.33, "PBEsol": -2.97}, "principal_values_in_HSE06_MHz": [-14.9, -8.89, -8.69], "axis_of_b_in_HSE06": "-0.12 -0.58 0.81", "quadrupole_coupling_eQVzz/h_MHz": {"HSE06": 19.9, "DD-PBE0": 20.1, "r²SCAN": 18.7, "PBEsol": 18.1}, "η_in_HSE06": 0.88}, {"nucleus": "¹⁷O", "count": 1, "place_Å": "-0.63 -3.15 -0.73", "from_the_nearest_atom_with_the_most_spin_Å": 2.87, "neighbours": "1 Si at 1.62 Å and 2 Zr at 2.21 to 2.24 Å", "spin_on_each_atom": {"HSE06": 0.015, "DD-PBE0": 0.015, "r²SCAN": 0.016, "PBEsol": 0.017}, "spin_in_its_sphere_in_HSE06": {"s": 0.001, "p": 0.012}, "isotropic_a_MHz": {"HSE06": -8.08, "DD-PBE0": -8.11, "r²SCAN": -8.42, "PBEsol": -7.2}, "core's_part_of_a_in_HSE06_MHz": 1.93, "axial_b_MHz": {"HSE06": -2.71, "DD-PBE0": -2.7, "r²SCAN": -2.96, "PBEsol": -2.91}, "principal_values_in_HSE06_MHz": [-13.5, -5.42, -5.32], "axis_of_b_in_HSE06": "0.46 0.74 0.48", "quadrupole_coupling_eQVzz/h_MHz": {"HSE06": 2.59, "DD-PBE0": 2.58, "r²SCAN": 2.35, "PBEsol": 2.36}, "η_in_HSE06": 0.93}, {"nucleus": "⁹¹Zr", "count": 1, "place_Å": "-0.62 -0.99 -1.17", "from_the_nearest_atom_with_the_most_spin_Å": 2.26, "neighbours": "2 N at 2.04 to 2.26 Å and 6 O at 2.17 to 2.38 Å", "spin_on_each_atom": {"HSE06": -0.023, "DD-PBE0": -0.023, "r²SCAN": -0.023, "PBEsol": -0.017}, "spin_in_its_sphere_in_HSE06": {"s": -0.003, "p": -0.001, "d": -0.018}, "isotropic_a_MHz": {"HSE06": 10.3, "DD-PBE0": 8.98, "r²SCAN": 9.45, "PBEsol": 8.05}, "axial_b_MHz": {"HSE06": 0.5, "DD-PBE0": 0.5, "r²SCAN": 0.53, "PBEsol": 0.57}, "principal_values_in_HSE06_MHz": [11.3, 10.1, 9.52], "axis_of_b_in_HSE06": "0.68 0.12 0.72", "quadrupole_coupling_eQVzz/h_MHz": {"HSE06": -43.2, "DD-PBE0": -43.3, "r²SCAN": -42.3, "PBEsol": -42.5}, "η_in_HSE06": 0.87}, {"nucleus": "¹⁷O", "count": 1, "place_Å": "-0.65 -2.25 2.93", "from_the_nearest_atom_with_the_most_spin_Å": 2.81, "neighbours": "1 Si at 1.63 Å and 2 Zr at 2.13 to 2.26 Å", "spin_on_each_atom": {"HSE06": 0.014, "DD-PBE0": 0.014, "r²SCAN": 0.016, "PBEsol": 0.018}, "spin_in_its_sphere_in_HSE06": {"s": 0.001, "p": 0.012}, "isotropic_a_MHz": {"HSE06": -3.44, "DD-PBE0": -3.46, "r²SCAN": -4.08, "PBEsol": -2.74}, "core's_part_of_a_in_HSE06_MHz": 2.02, "axial_b_MHz": {"HSE06": -2.75, "DD-PBE0": -2.74, "r²SCAN": -3.12, "PBEsol": -3.13}, "principal_values_in_HSE06_MHz": [-8.94, -0.74, -0.64], "axis_of_b_in_HSE06": "-0.62 -0.11 0.78", "quadrupole_coupling_eQVzz/h_MHz": {"HSE06": -2.67, "DD-PBE0": -2.68, "r²SCAN": -2.45, "PBEsol": -2.31}, "η_in_HSE06": 0.95}], "agreement_between_methods": {"about": "Each is against HSE06. The overlap is 1 − Σ|s − s′|/Σ(|s| + |s′|) over all atoms, and is 1 where their spins are the same. The counts and the mean are over the shells above that have a principal value of 5 MHz or more in HSE06, and the mean is of the changes' sizes, in the principal value whose axis lies nearest to that of HSE06's largest. DD-PBE0 has nearly HSE06's share of exact exchange in this host, so their agreement is little test.", "DD-PBE0": {"overlap_of_the_atoms'_spins": 0.99, "shells_with_the_same_sign_of_a": "8 of 8", "same_strongest_shell": true, "mean_change_in_the_largest_principal_value_percent": 2}, "r²SCAN": {"overlap_of_the_atoms'_spins": 0.95, "shells_with_the_same_sign_of_a": "8 of 8", "same_strongest_shell": true, "mean_change_in_the_largest_principal_value_percent": 11}, "PBEsol": {"overlap_of_the_atoms'_spins": 0.86, "shells_with_the_same_sign_of_a": "8 of 8", "same_strongest_shell": true, "mean_change_in_the_largest_principal_value_percent": 18}}, "host_crystal": {"space_group": "I4_1/amd", "primitive_cell_Å": ["3.3114 3.3114 2.9940", "-3.3114 -3.3114 2.9940", "3.3114 -3.3114 -2.9940"], "supercell_matrix": [[-3, -2, -2], [2, 0, -1], [0, -1, 2]], "nearest_image_Å": 13.8}, "run_times": ["a rough start in PBEsol or PBEsol+U, an HSE06 relaxation, and the couplings in HSE06 and then in the three other methods, in VASP (180 atoms): 16,495 s on 16 vCPUs (AMD EPYC)."]}